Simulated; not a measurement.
{"series": "Permittivity and gap: a (hkl) superlattice of anatase TiO₂ and ZrO₂, with 3 and 1 planes of cations in turn, stress-free", "what_changes": "the layers' plane", "about": "These values are gathered from the members' own records, and the series may have further members that aren't given here. A pair of members is compared in the methods that have both. The methods disagree on it if two put it in opposite orders, each by more than any stated margin, and it's otherwise too close to tell if one is within that margin. Signs are counted likewise. A percentage is null where the mean size is within the margin. Agreement between methods doesn't show that they're right.", "quantities": [{"quantity": "1000 over the static permittivity normal to the layers", "methods_and_checks": ["DFT in VASP at 0 K, in small ordered cells, from structures that the learned potential PET-MAD proposed. Each functional has its own relaxations. A ferroelectric cell's permittivity is that of one frozen domain. So a dopant or strain that makes it more polar can lower it here, and yet raise it at room temperature, by bringing the Curie point nearer. No such permittivity has a check against measurements. Of the checks against measurements that bear on such cells, r²SCAN+rVV10 passed 1 and missed 2, as the members' records say. None was of a superlattice."], "members": [{"member": "(001)", "note": "By formal charges, its ions' shifts give a polarisation in µC/cm² of 3.8 in r²SCAN+rVV10, 4.2 in PBEsol and 1.9 in the LDA. Its own record lists a doubt.", "r²SCAN+rVV10": 41.9, "PBEsol": 39.8, "LDA": 43.1}, {"member": "(100)", "r²SCAN+rVV10": 14.0, "PBEsol": 13.2, "LDA": 13.2}], "agreement": {"margin": 0.5, "all methods": {"on_each_member's_sign": {"agree": 2, "disagree": 0}, "on_each_pair's_order": {"agree": 1, "disagree": 0}}, "PBEsol against r²SCAN+rVV10": {"on_each_member's_sign": {"agree": 2, "disagree": 0}, "on_each_pair's_order": {"agree": 1, "disagree": 0}, "mean_difference": -1.45, "mean_absolute_difference_as_percent_of_the_mean_size": 5.2, "mean_absolute_difference_in_changes_between_members_as_percent_of_their_mean_size": 4.7}, "LDA against r²SCAN+rVV10": {"on_each_member's_sign": {"agree": 2, "disagree": 0}, "on_each_pair's_order": {"agree": 1, "disagree": 0}, "mean_difference": 0.2, "mean_absolute_difference_as_percent_of_the_mean_size": 3.6, "mean_absolute_difference_in_changes_between_members_as_percent_of_their_mean_size": 7.2}}}, {"quantity": "1000 over the mean static permittivity", "methods_and_checks": ["DFT in VASP at 0 K, in small ordered cells, from structures that the learned potential PET-MAD proposed. Each functional has its own relaxations. A ferroelectric cell's permittivity is that of one frozen domain. So a dopant or strain that makes it more polar can lower it here, and yet raise it at room temperature, by bringing the Curie point nearer. No such permittivity has a check against measurements. Of the checks against measurements that bear on such cells, r²SCAN+rVV10 passed 1 and missed 2, as the members' records say. None was of a superlattice."], "members": [{"member": "(001)", "note": "By formal charges, its ions' shifts give a polarisation in µC/cm² of 3.8 in r²SCAN+rVV10, 4.2 in PBEsol and 1.9 in the LDA. Its own record lists a doubt.", "r²SCAN+rVV10": 21.4, "PBEsol": 19.8, "LDA": 12.0}, {"member": "(100)", "r²SCAN+rVV10": 18.7, "PBEsol": 17.5, "LDA": 19.5}], "agreement": {"margin": 0.4, "all methods": {"on_each_member's_sign": {"agree": 2, "disagree": 0}, "on_each_pair's_order": {"agree": 0, "disagree": 1}}, "PBEsol against r²SCAN+rVV10": {"on_each_member's_sign": {"agree": 2, "disagree": 0}, "on_each_pair's_order": {"agree": 1, "disagree": 0}, "mean_difference": -1.4, "mean_absolute_difference_as_percent_of_the_mean_size": 7.0, "mean_absolute_difference_in_changes_between_members_as_percent_of_their_mean_size": 14.8}, "LDA against r²SCAN+rVV10": {"on_each_member's_sign": {"agree": 2, "disagree": 0}, "on_each_pair's_order": {"agree": 0, "disagree": 1}, "mean_difference": -4.3, "mean_absolute_difference_as_percent_of_the_mean_size": 25.4, "mean_absolute_difference_in_changes_between_members_as_percent_of_their_mean_size": 377.8}}}, {"quantity": "the permittivity between fields of ±1 MV/cm normal to the layers", "methods_and_checks": ["DFT in VASP at 0 K, in small ordered cells, from structures that the learned potential PET-MAD proposed. Each functional has its own relaxations. Of the checks against measurements that bear on such cells, r²SCAN+rVV10 passed none and missed 1, as the members' records say. None was of a superlattice."], "members": [{"member": "(001)", "note": "Its own record lists a doubt.", "r²SCAN+rVV10": 23.9, "PBEsol": 25.2, "LDA": 24.5}, {"member": "(100)", "r²SCAN+rVV10": 89.1, "PBEsol": 102.0, "LDA": 71.4}], "agreement": {"margin": 2.1, "all methods": {"on_each_member's_sign": {"agree": 2, "disagree": 0}, "on_each_pair's_order": {"agree": 1, "disagree": 0}}, "PBEsol against r²SCAN+rVV10": {"on_each_member's_sign": {"agree": 2, "disagree": 0}, "on_each_pair's_order": {"agree": 1, "disagree": 0}, "mean_difference": 7.1, "mean_absolute_difference_as_percent_of_the_mean_size": 12.6, "mean_absolute_difference_in_changes_between_members_as_percent_of_their_mean_size": 17.8}, "LDA against r²SCAN+rVV10": {"on_each_member's_sign": {"agree": 2, "disagree": 0}, "on_each_pair's_order": {"agree": 1, "disagree": 0}, "mean_difference": -8.55, "mean_absolute_difference_as_percent_of_the_mean_size": 16.2, "mean_absolute_difference_in_changes_between_members_as_percent_of_their_mean_size": 28.1}}}, {"quantity": "the gap, in eV", "methods_and_checks": ["DFT in VASP at 0 K, in small ordered cells, from structures that the learned potential PET-MAD proposed. Each functional has its own relaxations, but for the hybrids and any G₀W₀, which are on the r²SCAN+rVV10 structures. Of the checks against measurements that bear on such cells, HSE06 passed 1 and missed none, as the members' records say. None was of a superlattice."], "members": [{"member": "(001)", "note": "Its own record lists a doubt.", "r²SCAN+rVV10": 2.55, "PBEsol": 2.17, "LDA": 2.08, "HSE06": 3.71, "dielectric-dependent hybrid": 3.68}, {"member": "(100)", "r²SCAN+rVV10": 2.61, "PBEsol": 2.25, "LDA": 2.19, "HSE06": 3.77, "dielectric-dependent hybrid": 3.72}], "agreement": {"margin": 0.02, "all methods": {"on_each_member's_sign": {"agree": 2, "disagree": 0}, "on_each_pair's_order": {"agree": 1, "disagree": 0}}, "PBEsol against r²SCAN+rVV10": {"on_each_member's_sign": {"agree": 2, "disagree": 0}, "on_each_pair's_order": {"agree": 1, "disagree": 0}, "mean_difference": -0.37, "mean_absolute_difference_as_percent_of_the_mean_size": 14.3, "mean_absolute_difference_in_changes_between_members_as_percent_of_their_mean_size": 33.3}, "LDA against r²SCAN+rVV10": {"on_each_member's_sign": {"agree": 2, "disagree": 0}, "on_each_pair's_order": {"agree": 1, "disagree": 0}, "mean_difference": -0.445, "mean_absolute_difference_as_percent_of_the_mean_size": 17.2, "mean_absolute_difference_in_changes_between_members_as_percent_of_their_mean_size": 83.3}, "HSE06 against r²SCAN+rVV10": {"on_each_member's_sign": {"agree": 2, "disagree": 0}, "on_each_pair's_order": {"agree": 1, "disagree": 0}, "mean_difference": 1.16, "mean_absolute_difference_as_percent_of_the_mean_size": 45.0, "mean_absolute_difference_in_changes_between_members_as_percent_of_their_mean_size": 0.0}, "dielectric-dependent hybrid against r²SCAN+rVV10": {"on_each_member's_sign": {"agree": 2, "disagree": 0}, "on_each_pair's_order": {"agree": 1, "disagree": 0}, "mean_difference": 1.12, "mean_absolute_difference_as_percent_of_the_mean_size": 43.4, "mean_absolute_difference_in_changes_between_members_as_percent_of_their_mean_size": 33.3}}}]}